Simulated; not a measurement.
{"formula": "Sr3Al2P4", "space_group": "C2/c", "property": "spin–orbit splittings at the band edges", "method": {"name": "r²SCAN with spin–orbit coupling", "program": "dft", "known_error": "In our tests on 11 semiconductors with no atom heavier than tellurium, r²SCAN's split-off energies were typically 5% under the measured ones (in Carrier and Wei, arXiv:cond-mat/0403409), while its gaps are usually too narrow, and its spin splittings have had only one test against measurement (Sakano et al., arXiv:1205.3005)."}, "notes": ["The bands, and so the gap, were made self-consistent with spin–orbit coupling, with no atom moved.", "The crystal has an inversion, which with time reversal keeps every level twofold, so no band's spins are split.", "The remaining notes are on the crystal's structure and ground state.", "The gap in r²SCAN is typically 20 to 30% too narrow, by our tests."], "caution": "The crystal's structure or ground state is in some doubt; see the notes after the results.", "structure": {"cell": {"a": 13.198, "b": 10.184, "c": 6.682, "beta": 91.23}, "sites": [["Sr", "4e", 0, 0.0983, 0.25], ["Sr", "8f", 0.1225, 0.3692, 0.5427], ["Al", "8f", 0.2051, 0.1231, 0.9197], ["P", "8f", 0.1186, 0.3224, 0.0238], ["P", "8f", 0.1609, 0.0789, 0.579]], "relaxed_in": "r²SCAN", "starting_structure": "a calculated one from the Materials Project"}, "values": {"r²SCAN_gap_without_the_coupling_eV": 1.63, "r²SCAN_gap_with_the_coupling_eV": 1.63, "valence_top_at": "Γ", "conduction_bottom_at": "Γ", "valence_spin_splitting_meV": 0, "valence_spin_splitting_coefficient_α_eV_Å": 0, "conduction_spin_splitting_meV": 0, "conduction_spin_splitting_coefficient_α_eV_Å": 0}, "ground_state": {"method": "r²SCAN", "program": "dft", "energy_above_hull_meV_per_atom": 0, "magnetic_order": "none"}, "notes_on_the_results": {"notes": ["Without the coupling, neither edge is a threefold level that lies clear of the other bands, so no split-off energy is given.", "The remaining notes are on the crystal's structure and ground state.", "Learned potentials relaxed some other structures of this formula and put them higher, and DFT didn't calculate them, so one may still be lower."]}, "run_times": {"this_property": ["r²SCAN+SOC single point with band energies (18 atoms, 24 k-points, with a search for the band edges): 4.7 min on 16 vCPUs (AMD EPYC)."]}}